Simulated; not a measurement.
{"formula": "TbNi2B2", "space_group": "C2/c", "property": "Bader charges", "method": {"name": "r²SCAN, with Bader's analysis of the density", "program": "our DFT code", "known_error": "In our tests on ten compounds of lanthanides with 4f in the core, our DFT code's charge on the lanthanide was 0.03 to 0.08 e higher than VASP's, and no other element's differed by more."}, "notes": ["A Bader charge is not an oxidation state: in a salt it's usually smaller, and in an alloy it also counts how the atoms share the space.", "Our own script averages the atoms' charges, and gives any maximum of the density on a bond between two like atoms of a non-metal or metalloid to those atoms.", "Electrons between the atoms, as in an electride, count as an atom's unless the density has a maximum there.", "The remaining notes are on the crystal's structure and ground state.", "Tb is calculated as trivalent, with its 4f electrons held in the core, so their moment and levels are left out. Its PAW file is pslibrary's, regenerated with an added f projector that was set by agreement with VASP."], "structure": {"cell": {"a": 8.383, "b": 5.29, "c": 6.795, "beta": 126.95}, "sites": [["Tb", "4e", 0, 0.1199, 0.25], ["Ni", "8f", 0.1248, 0.4056, 0.7001], ["B", "8f", 0.1711, 0.3258, 0.0265]], "relaxed_in": "r²SCAN", "starting_structure": "a measured one from the Crystallography Open Database"}, "values": {"mean_charges_e": {"Tb": 1.65, "Ni": -0.3, "B": -0.53}, "mean_basin_volumes_Å3": {"Tb": 15.6, "Ni": 12.8, "B": 9.5}}, "ground_state": {"method": "r²SCAN", "program": "our DFT code", "energy_above_hull_meV_per_atom": 0, "magnetic_order_without_4f_moments": "none"}, "run_times": {"this_property": ["Our DFT code, r²SCAN single point with Bader charges (10 atoms, 720 k-points): 18 s on 16 vCPUs (AMD EPYC)."]}}